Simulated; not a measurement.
{"formula": "Na2UO2(BO3)", "space_group": "Cmcm", "property": "effective masses", "method": {"name": "r²SCAN+U without spin–orbit coupling or phonons, as the bare bands' conductivity masses, averaged over each edge's carriers at 300 K", "program": "The DFT code and BoltzTraP2 26.3.1"}, "notes": ["A carrier's mass is the harmonic mean over directions.", "The distance to the next band is the least at one k-point, among the states within 0.1 eV of the edge.", "The moments are held in their order, which a real crystal may have lost at 300 K. Another order, even of nearly the same energy, can halve or double a heavy mass.", "Values are capped at 50 mₑ. A heavier mass is only rough, and the interpolation's noise can make it far too light.", "These masses can depend strongly on the U, and with the same U two codes differed by a quarter in one of our tests. Real carriers in such a crystal may hop as small polarons, which are left out.", "In reality an actinide's 5f bands are much changed by spin–orbit coupling and by correlation, which are left out, so the figures for any edge that is made of them are only a rough guide.", "Coordinates of k are in the reciprocal axes of the conventional cell.", "The remaining notes are on the crystal's structure and ground state.", "The ground state's moments on uranium are the spins alone, without the orbital moments that spin–orbit coupling brings. The real moments on uranium, and their order, may be quite different, or they may vanish.", "In our tests on UO₂, CeO₂ and CeF₃, the gap in r²SCAN+U was about 1 to 3 eV too narrow (against the measured gaps in Chen and Kaltsoyannis, J. Phys. Chem. C 126, 11426, 2022; Lukens et al., Chemical Science, 2023; and Itoh et al., Journal of Luminescence, 2009).", "With spin–orbit coupling a gap in r²SCAN+U is usually too narrow, so it needn't be nearer the real one than the gap without.", "r²SCAN+U can choose the wrong magnetic order, or give one to a crystal that really has none."], "caution": "Some of these results are doubtful; see the notes after them.", "structure": {"cell": {"a": 9.941, "b": 6.626, "c": 6.972}, "sites": [["Na", "8e", 0.1873, 0, 0], ["U", "4c", 0, 0.356, 0.25], ["B", "4c", 0, 0.802, 0.25], ["O", "4c", 0, 0.0074, 0.25], ["O", "8f", 0, 0.3075, 0.5826], ["O", "8g", 0.1924, 0.3424, 0.25]], "relaxed_in": "r²SCAN+U (U = 1 eV on uranium)", "starting_structure": "a calculated one from the Open Quantum Materials Database"}, "values": {"electron_mass_mₑ": 8.2, "electron_masses_by_direction_mₑ": {"along c": 3.9, "along b": 9.1, "along a": "over 50"}, "electron_density_of_states_mass_mₑ": 11, "effective_density_of_conduction_states_at_300_K_per_cm3": 9.3e+20, "conduction_bottom_at": "zone-boundary point k = (1, 0, 0)", "distance_to_the_next_conduction_band_of_its_spin_eV": 0.17, "hole_mass_mₑ": "over 50", "hole_masses_by_direction_mₑ": {"along b": "over 50", "along a": "over 50", "along c": "over 50"}, "hole_density_of_states_mass_mₑ": 43, "effective_density_of_valence_states_at_300_K_per_cm3": 7e+21, "valence_top_at": "zone-boundary point k = (0.5, 0.5, 0)", "distance_to_the_next_valence_band_of_its_spin_eV": 1.42}, "ground_state": {"method": "r²SCAN+U", "program": "dft", "energy_above_hull_meV_per_atom": 0, "magnetic_order": "antiferromagnetic"}, "notes_on_the_results": {"notes": ["Electrons, whose edge lies at the zone-boundary point k = (1, 0, 0): 3.91 mₑ along c, 9.12 along b and 1900 along a, with a harmonic mean of 8.20. Their density-of-states mass, with all bands and valleys, is 11.1 mₑ. At the edge's own wavevector, the next band of its spin lies 0.32 eV higher. Among the states within 0.1 eV of the edge, that vertical distance falls to about 0.17 eV.", "The valence band comes within 0.02 eV of its top at the zone-boundary point k = (1, 0, 0) too.", "Holes, whose edge lies at the zone-boundary point k = (0.5, 0.5, 0): 610 mₑ along b, 1500 along a and 5900 along c, with a harmonic mean of 1200. Their band comes within 0.02 eV of that edge at the zone-boundary point k = (1, 0, 0), where the gap counts as direct. Their density-of-states mass, with all bands and valleys, is 42.6 mₑ. At the edge's own wavevector, the next band of its spin lies 1.56 eV lower. Among the states within 0.1 eV of the edge, that vertical distance falls to about 1.42 eV.", "The gap of these bands, 2.11 eV, is well under HSE06's, 3.56, so their edges may be other states than the real ones, or have other shapes."], "on_the_method": {"known_error": "We have no test on magnets or on bands as narrow as its electrons' and holes', whose masses depend strongly on the functional and the U, and whose real carriers often hop as small polarons."}}, "run_times": {"this_property": ["r²SCAN+U single point with band energies, 5 runs (18 atoms, 180 k-points, spin-polarised): from 37 s (bands at 1 k-point) to 1.8 min (bands at 320 k-points) on 16 vCPUs (AMD EPYC), summing to 6.5 min.", "BoltzTraP2, band interpolation and Boltzmann transport (18 atoms, 10 bands, 231 irreducible k-points): 5 s on 4 vCPUs (AMD EPYC).", "Together these used 1.7 vCPU-hours."]}}